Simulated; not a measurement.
{"formula": "Zr2Co3Ge", "space_group": "P6_3/mmc", "property": "electric field gradients and quadrupole couplings", "method": {"name": "r²SCAN", "program": "dft", "known_error": "In our tests on 74 crystals, none a known magnet or with a U, 83 quadrupole couplings lay typically 10% from the measured ones, but small ones can be far off, and in four salts with nearly degenerate d orbitals Fe's Mössbauer splittings were mostly 1.6 to 3 times too large."}, "notes": ["The gradients are for atoms at rest. Vzz is the tensor's principal value of largest size. A coupling is the size of eQVzz/h, for the isotope's tabulated quadrupole moment Q (Stone, IAEA, INDC(NDS)-0833, 2021).", "The remaining notes are on the crystal's structure and ground state.", "r²SCAN puts the magnetic metals Cr, Fe and Co too low in energy beside many of their compounds, so one that has been made can seem unstable, most of all where that element is among its competing phases."], "caution": "Some of these results are doubtful; see the notes after them.", "structure": {"cell": {"a": 5.037, "c": 7.701}, "sites": [["Zr", "4f", "1/3", "2/3", 0.0624], ["Co", "6h", 0.8288, 0.6576, 0.25], ["Ge", "2a", 0, 0, 0]], "relaxed_in": "r²SCAN", "starting_structure": "a calculated one from the Open Quantum Materials Database"}, "values": {"sites": {"Zr": {"Vzz_1e21_V_per_m2": 2.69, "asymmetry": 0.08, "isotope": "91Zr", "quadrupole_coupling_size_MHz": 11.4, "highest_NQR_line_MHz": 3.43}, "Co": {"Vzz_1e21_V_per_m2": 1.81, "asymmetry": 0.48, "Vzz_axis": "at right angles to c", "isotope": "59Co", "quadrupole_coupling_size_MHz": 18.4, "highest_NQR_line_MHz": 3.85}, "Ge": {"Vzz_1e21_V_per_m2": -2.85, "asymmetry": 0.1, "isotope": "73Ge", "quadrupole_coupling_size_MHz": 13.5, "highest_NQR_line_MHz": 2.25}}}, "ground_state": {"method": "r²SCAN", "program": "dft", "energy_above_hull_meV_per_atom": 95, "magnetic_order": "antiferromagnetic", "kind_of_order_is_decided_in_this_method": false}, "notes_on_the_results": {"notes": ["By Löwdin's projections, Co's d orbitals hold 7.89 electrons, and dxy + dx²−y² − (dxz + dyz)/2 − dz² is +0.03, with z along the axis of Vzz. These counts move charge from anions to cations, so they compare only between sites with like neighbours, and to about 0.03 electron. A positive imbalance makes Vzz more positive, but uneven p orbitals, which aren't counted, often outweigh it.", "At Zr and Ge, a coarser mesh of k-points may change the gradient by up to a quarter, or by 0.04 × 10²¹ V/m² where it is small.", "The gradients are those of the magnetic state, whose order, uneven filling of the orbitals or slight distortion can give a site a gradient or an asymmetry that the structure's symmetry forbids. Where it makes a site's atoms differ, the largest is given. Vzz runs from +1.47 to +1.81 at Co. An NQR line leaves out the hyperfine field of that order, which would split it.", "The remaining notes are on the crystal's structure and ground state.", "The magnetic order is undecided, since the lowest states are too close to rank with confidence. DFT often gives a metal weak moments that the real one lacks, so this one's may not be real."]}, "run_times": {"this_property": ["r²SCAN single point with electric field gradients, 2 runs (24 atoms, spin-polarised): 2.3 min (280 k-points) and 4.0 min (540 k-points) on 16 vCPUs (AMD EPYC).", "r²SCAN single point (24 atoms, 280 k-points, spin-polarised): 2.8 min on 16 vCPUs (AMD EPYC).", "Together these used 2.4 vCPU-hours."]}}